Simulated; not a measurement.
{"film": "amorphous sp²-bonded BN", "gas": "Cl₂", "method": "Plane-wave PAW DFT in VASP 6.6.1, at Γ, in fixed periodic cells with one neutral molecule or atom of the gas. The learned potential PET-MAD-S 1.6, with D3, proposed the sites and paths, and chose the optimiser's steps. Any structure here was then relaxed on r²SCAN+rVV10's own forces, with a cutoff of 400 eV and VASP's standard PAW datasets for most non-metals. Those settings also gave the vibrations, and leave multiple bonds such as N₂'s about 1% too long. Energies are single points at those structures, with more accurate datasets and a cutoff of 600 eV, in r²SCAN+rVV10, rev-vdW-DF2, PBE0-D3(BJ) and r²SCAN. The last lacks long-range dispersion, and any of them may prefer another site or path than the first's. Spin is assumed to be absent. Energies have no zero-point or thermal term, unless they say so.", "cells": "The film is modelled by 5 periodic cells, with no surface, which were chosen from 12 for a low energy and a wide gap. Each was built from chosen groups, with no dangling bond, by Wooten, Winer and Weaire's bond switching on our own rough springs, at a chosen 2.1 g/cm³, so its chemistry is assumed, and a deposited film has more defects. The learned potential PET-MAD-S 1.6 then relaxed each, with or without a brief anneal, and kept whichever of 20 or more local disturbances lowered it, and r²SCAN+rVV10 relaxed it to zero stress. This case tried 5 of them, with their atoms relaxed again in VASP.", "check_against_measurements": "This case has no verdict of its own. r²SCAN+rVV10's medians, with zero-point energy, were compared with measurements by marks that were set beforehand. For He, Ne, H₂, O₂, Ar and N₂ in plain, melt-quenched amorphous SiO₂ they're 0.07 eV from silica glass's heats of solution on average, and five bind too strongly. That passes the mark of 0.1 eV, but is 64% of their mean size, so it shows little more than that they're small. SiO₂ of ordinary density that was built by bond switching does the same.", "known_errors": "These are in r²SCAN+rVV10, with percentages of the values' mean size. A case's cells scatter by 0.12 eV (33%) on average, as a standard deviation, so a median of five is itself rough. In cells of 22 films, nearly all of light elements, eight k-points, relaxing at the final settings, or single points in a second code (our DFT code) each moved the value by at most 0.006 eV (under 2%) on average, as did eight copies of the cell with one molecule, in the learned potential. A harder search from another seed found a site more than 0.05 eV lower in 1 of 30 cells, by 0.38 eV (57% of that one).", "film_alone": {"atoms_in_a_cell": {"B": 66, "N": 66}, "density_g_per_cm3": 2.12, "median_gap_at_Γ_eV": {"r²SCAN+rVV10": 2.46, "rev-vdW-DF2": 1.95, "PBE0-D3(BJ)": 4.1, "r²SCAN": 2.49}}, "definitions": "A cell's energy of solution is that of moving one molecule or atom from the vacuum to the lowest site found in that cell, and is negative where it binds. The gas has to stay whole, with no new covalent bond, though it may bind to a metal's ion, and H₂O, NH₃, HF and H₂ to any cation. The potential relaxed it from dozens of starts in each cell, and r²SCAN+rVV10 from the lowest few of those. A real film also has rare sites that cells so small lack, which could hold the first of a gas more tightly. The gas's vibrations are harmonic, with the film held. One whose force constant is negative or under 0.05 eV/Å² is listed as soft, and is raised to that wherever it's used. The film's strain energy is that of its atoms as they stand, with the gas taken away, minus the relaxed film's. Two of the film's atoms count as bonded up to 0.33 Å beyond their covalent radii's sum, but not a metal to a metal, Si or Ge, nor two cations that only share an edge. A bond is listed as broken or made only if their distance also changes by more than 0.5 Å.", "cells_with_a_value": 5, "doubts": ["Some of these results are doubtful; see the notes after them."], "free_gas_in_r²SCAN+rVV10": {"bonds_Å": [1.98], "wavenumbers_per_cm": [560]}, "median_energy_of_solution_eV": {"r²SCAN+rVV10": -0.62, "rev-vdW-DF2": -0.63, "PBE0-D3(BJ)": -0.46, "r²SCAN": -0.03}, "methods_with_dispersion_agree": {"on_the_sign": true, "spread_eV": 0.17, "as_a_percent_of_r²SCAN+rVV10's": 27}, "r²SCAN+rVV10's_median_with_the_gas's_zero-point_energy_eV": -0.59, "by_cell": {"cell 1": {"energy_above_the_free_gas_eV": {"r²SCAN+rVV10": -0.62, "rev-vdW-DF2": -0.63, "PBE0-D3(BJ)": -0.46, "r²SCAN": -0.03}, "r²SCAN+rVV10": {"zero-point_energy_above_the_free_gas's_eV": 0.03, "gas's_wavenumbers_per_cm": [50, 60, 100, 140, 150, 500], "gas's_bonds_Å": [1.995], "nearest_contacts_Å": "Cl···B 3.05, Cl···B 3.07, Cl···N 3.10, Cl···N 3.11, Cl···N 3.20, Cl···B 3.21", "gas's_Bader_charge": -0.05, "from_its_centre_to_the_untouched_film's_nearest_atom_Å": 3.04, "film's_largest_move_Å": "N 0.11", "film's_strain_energy_eV": 0.07, "film's_bonds_changed": "none", "gas's_atoms_from_its_centre_Å": "Cl 0.72 0.18 0.66; Cl -0.72 -0.18 -0.66", "film's_atoms_within_4_Å_of_that_centre": "N -1.92 1.05 2.25; N 2.33 -1.97 -0.87; B 2.22 -1.16 -2.06; B -1.21 0.07 3.02; B -2.94 0.62 1.30; B 2.17 1.28 -2.13; N -1.46 3.08 0.79; N -1.57 -1.34 2.84; B -1.47 2.47 2.11; N 1.25 -1.31 -3.13; N 2.42 2.40 -1.26; N 3.03 0.09 -2.01; N 1.22 1.26 -3.19; N -3.41 -0.77 1.19; B 1.13 -3.23 1.39; N 0.00 3.59 -1.14; B 3.47 -1.52 -0.11; B -0.47 -2.27 3.07; N -3.47 1.66 0.46; N 3.58 -0.91 1.21; B 1.47 3.49 -0.99; B -3.77 -1.09 -0.18; N -0.12 0.46 3.93; N -0.11 -3.36 2.15"}}, "cell 2": {"energy_above_the_free_gas_eV": {"r²SCAN+rVV10": 0.49, "rev-vdW-DF2": 0.47, "PBE0-D3(BJ)": 0.61, "r²SCAN": 1.1}, "r²SCAN+rVV10": {"zero-point_energy_above_the_free_gas's_eV": 0.04, "gas's_wavenumbers_per_cm": [90, 120, 150, 190, 240, 400], "gas's_bonds_Å": [2.048], "nearest_contacts_Å": "Cl···N 2.40, Cl···B 2.66, Cl···N 2.69, Cl···N 2.89, Cl···B 2.90, Cl···N 2.96", "gas's_Bader_charge": -0.17, "from_its_centre_to_the_untouched_film's_nearest_atom_Å": 2.63, "film's_largest_move_Å": "N 0.29", "film's_strain_energy_eV": 0.35, "film's_bonds_changed": "none", "gas's_atoms_from_its_centre_Å": "Cl 0.49 -0.44 -0.79; Cl -0.49 0.44 0.79", "film's_atoms_within_4_Å_of_that_centre": "B 1.35 -0.54 2.44; N 2.41 -0.41 1.47; N -0.68 1.26 -2.52; B -0.02 2.32 -1.81; B 0.24 -2.63 1.59; B -2.02 0.82 -2.35; N -0.81 3.02 -0.85; N -1.19 -2.66 1.43; N 1.11 -0.49 -3.11; B -1.68 -2.90 0.10; N 0.77 -1.87 2.71; N -2.83 1.39 -1.26; N 1.05 -3.23 0.60; N 0.90 0.53 3.31; N -3.01 -1.02 1.51; B 0.24 0.63 -3.47; B 0.50 -3.47 -0.70; N -0.88 -3.34 -0.99; B 3.29 0.71 1.41; B 0.71 1.97 3.13; B 2.49 2.84 0.14; B -2.25 2.81 -1.17; B -2.25 -2.05 2.26; B -3.51 -1.47 0.23; B 3.27 -1.58 1.25; N 2.95 2.11 1.27; N 1.26 2.76 -2.38"}}, "cell 3": {"energy_above_the_free_gas_eV": {"r²SCAN+rVV10": -0.78, "rev-vdW-DF2": -0.83, "PBE0-D3(BJ)": -0.51, "r²SCAN": -0.2}, "r²SCAN+rVV10": {"zero-point_energy_above_the_free_gas's_eV": 0.03, "gas's_wavenumbers_per_cm": [90, 110, 130, 190, 200, 300], "gas's_bonds_Å": [2.142], "nearest_contacts_Å": "Cl···N 2.34, Cl···B 2.78, Cl···N 2.89, Cl···B 2.99, Cl···B 3.02, Cl···B 3.04", "gas's_Bader_charge": -0.27, "from_its_centre_to_the_untouched_film's_nearest_atom_Å": 3.02, "film's_largest_move_Å": "N 0.15", "film's_strain_energy_eV": 0.18, "film's_bonds_changed": "none", "gas's_atoms_from_its_centre_Å": "Cl 1.05 0.16 0.16; Cl -1.05 -0.16 -0.16", "film's_atoms_within_4_Å_of_that_centre": "N 0.35 -2.70 -1.43; B 1.32 -2.81 -0.34; N 0.34 2.51 -1.94; B 1.71 2.28 -1.52; N 0.78 -3.06 1.00; B -1.04 -2.98 -1.15; N -3.26 -0.92 -0.09; N -2.41 -0.79 2.31; B -1.36 -1.64 2.79; B -0.61 -3.40 1.17; N -0.28 -1.03 3.55; B -2.53 0.57 2.65; B -0.30 0.43 3.68; B -1.44 3.33 0.95; N 2.27 3.05 -0.37; N -1.45 1.21 3.33; N 1.41 2.91 2.11; B 1.75 0.74 -3.37; N 2.75 -2.71 -0.49; B -3.44 -1.25 1.37; B 1.76 1.82 2.99; N -2.23 -2.60 -1.91; N 1.94 -0.67 -3.39; N 2.59 1.65 -2.53; B -0.12 3.78 -1.27"}}, "cell 4": {"energy_above_the_free_gas_eV": {"r²SCAN+rVV10": -0.85, "rev-vdW-DF2": -0.82, "PBE0-D3(BJ)": -0.67, "r²SCAN": -0.29}, "r²SCAN+rVV10": {"zero-point_energy_above_the_free_gas's_eV": 0.02, "gas's_wavenumbers_per_cm": [60, 70, 100, 130, 140, 420], "gas's_bonds_Å": [2.03], "nearest_contacts_Å": "Cl···N 2.85, Cl···B 2.89, Cl···B 3.02, Cl···N 3.06, Cl···B 3.11, Cl···B 3.13", "gas's_Bader_charge": -0.1, "from_its_centre_to_the_untouched_film's_nearest_atom_Å": 3.2, "film's_largest_move_Å": "N 0.08", "film's_strain_energy_eV": 0.02, "film's_bonds_changed": "none", "gas's_atoms_from_its_centre_Å": "Cl -0.10 -0.66 0.76; Cl 0.10 0.66 -0.76", "film's_atoms_within_4_Å_of_that_centre": "B -1.77 2.26 1.54; N 0.82 -2.78 -1.51; B 0.18 -2.10 -2.60; B -0.66 0.81 3.19; N -1.88 1.24 2.61; B -2.68 2.02 -1.02; N -2.75 2.23 0.46; B -2.01 -2.56 -1.50; N -3.04 -1.61 -1.15; B 3.42 -1.00 -0.87; B 0.02 -3.63 -0.67; N -1.23 -2.17 -2.72; N 0.39 1.80 3.20; B -3.04 -0.48 -2.12; N -3.30 0.83 -1.58; N 3.21 -0.03 -1.96; N 0.39 2.96 -2.43; N -0.54 -0.52 3.79; B 1.68 3.05 -1.73; N 1.01 -1.33 -3.58; B -0.80 3.50 -1.72; N 3.85 -0.93 0.52"}}, "cell 5": {"energy_above_the_free_gas_eV": {"r²SCAN+rVV10": 0.01, "rev-vdW-DF2": -0.04, "PBE0-D3(BJ)": 0.28, "r²SCAN": 0.6}, "r²SCAN+rVV10": {"zero-point_energy_above_the_free_gas's_eV": 0.04, "gas's_wavenumbers_per_cm": [100, 150, 160, 190, 230, 370], "gas's_bonds_Å": [2.088], "nearest_contacts_Å": "Cl···N 2.25, Cl···B 2.81, Cl···N 2.88, Cl···N 2.92, Cl···B 2.93, Cl···B 2.93", "gas's_Bader_charge": -0.24, "from_its_centre_to_the_untouched_film's_nearest_atom_Å": 2.63, "film's_largest_move_Å": "N 0.30", "film's_strain_energy_eV": 0.34, "film's_bonds_changed": "none", "gas's_atoms_from_its_centre_Å": "Cl 0.22 0.86 -0.55; Cl -0.22 -0.86 0.55", "film's_atoms_within_4_Å_of_that_centre": "N 2.52 -0.73 -1.28; B -2.60 1.41 0.03; B -0.79 2.39 1.58; N -2.04 1.65 1.40; B 3.14 0.25 -0.40; N -3.20 0.06 -0.26; B 1.93 -0.47 -2.56; N -1.13 -2.36 1.96; N -2.16 0.23 -2.48; B -2.20 0.63 2.41; B -2.93 -0.54 -1.58; N 0.19 2.19 2.70; B -2.08 1.64 -2.31; N -0.52 3.43 0.62; N 3.16 1.62 -0.81; N -2.56 2.34 -1.13; N -2.93 -0.58 2.16; B -0.06 1.00 3.56; B 2.95 -2.07 -1.01; N 2.09 0.89 -3.04; B -3.64 -0.72 0.90; B -2.11 -1.61 2.79; N 3.82 -0.19 0.82; B 0.12 -3.02 2.49; B -0.07 -1.76 -3.55; N 1.38 -1.73 -3.28; B 2.73 1.92 -2.18; N -1.45 0.60 3.66"}}}, "notes_on_the_results": {"doubts": ["The gas broke up or bonded to the film in 302 of the learned potential's 524 relaxations to a site. Those runs are left out. Many starts force it into tight places, so that share isn't a likelihood. Such a reaction could hold it more tightly, or carry it through in another form."]}, "run_times": ["r²SCAN+rVV10 relaxation and vibrations of the free gas, in VASP (2 atoms): 328 s on 16 vCPUs (AMD EPYC).", "single points in r²SCAN+rVV10, then rev-vdW-DF2, then r²SCAN, then PBE0-D3(BJ), in VASP, 11 runs (2 to 134 atoms): 321 to 1,982 s each on 16 vCPUs (AMD EPYC, Intel Xeon).", "r²SCAN+rVV10 relaxation of the film alone, in VASP, 5 runs (132 atoms): 158 to 298 s each on 16 vCPUs (AMD EPYC, Intel Xeon).", "the search for sites and paths with the learned potential PET-MAD-S 1.6, 5 runs (134 atoms): 501 to 1,787 s each on 16 vCPUs (AMD EPYC).", "r²SCAN+rVV10 relaxation of the gas at a site, in VASP, 10 runs (134 atoms): 183 to 489 s each on 16 vCPUs (AMD EPYC, Intel Xeon).", "single points in r²SCAN+rVV10, in VASP, 5 runs (132 atoms): 187 to 333 s each on 16 vCPUs (AMD EPYC, Intel Xeon).", "r²SCAN+rVV10 vibrations of the gas in the held film, in VASP, 5 runs (134 atoms): 685 to 1,124 s each on 16 vCPUs (AMD EPYC, Intel Xeon)."]}